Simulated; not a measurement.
{"formula": "Ta6WRu3", "space_group": "P2_1/m", "property": "relaxed structure and formation energy", "method": {"name": "r²SCAN", "program": "dft", "known_error": "On alloys and other crystals with few anions or none in our tests, it missed measured formation enthalpies by 0.05 eV per atom and volumes by 1.5% on average. Its competing phases and elements may have used any of our builds. Put on one zero, their energies agreed within 0.13 meV per atom in nine of ten, but about one magnetic run in fifty ended in another state."}, "notes": ["A learned potential took the relaxation's first steps, and DFT finished it. No distortion of lower symmetry was looked for, except any that an order of spins or orbitals brings, so the crystal may be unstable against one.", "The values with spin–orbit coupling rest on a further run, with no atom moved. All the others leave it out.", "The hull is built from a list of measured and predicted phases of these elements, in the same method. Most of those were relaxed by a learned potential and then loosely by DFT, which in a few left the potential's cell as it was.", "In our tests the cohesive energies of 22 transition metals missed by 0.4 eV per atom on average, and a compound carries its elements' errors in proportion.", "The states at the Fermi level are averaged over about 0.1 eV.", "A label such as Ta1 counts that element's sites, in the structure's order.", "The formation energy is relative to bcc Ta, bcc W and hcp Ru.", "Our list of phases has no other structure of this formula, so none was compared."], "values": {"formation_energy_eV_per_atom": -0.333, "energy_above_hull_meV_per_atom": 10, "cohesive_energy_eV_per_atom": 7.79, "band_gap_eV": 0.0, "states_at_fermi_level_per_eV_per_atom": 0.32, "unenhanced_sommerfeld_coefficient_mJ_per_K2_per_mol_of_atoms": 0.75, "density_g_per_cm3": 16.02, "volume_Å3_per_atom": 16.31, "magnetic_order": "none", "formation_energy_with_spin_orbit_eV_per_atom": -0.34, "band_gap_with_spin_orbit_eV": 0.0, "states_at_fermi_level_with_spin_orbit_per_eV_per_atom": 0.32, "dimensions_of_bonding": 3, "is_polar": false, "nearest_neighbours_Å": {"Ta–Ru": 2.69, "Ta–Ta": 2.75, "Ta–W": 2.75}, "neighbours": {"Ta1": "7 Ru (1 at 2.69, 4 at 2.74 and 2 at 2.76 Å) and 7 Ta (1 at 2.75 and 6 at 3.18 to 3.20 Å)", "Ta2 and Ta5": "3 W at 2.76 to 2.78 Å, 4 Ru at 2.75 to 2.79 Å and 7 Ta (1 at 2.80 to 2.81 and 6 at 3.18 to 3.20 Å)", "Ta3": "8 Ta at 2.75 to 2.81 Å, 4 Ru (1 at 3.20, 2 at 3.21 and 1 at 3.25 Å) and 2 W at 3.21 Å", "Ta4": "1 W at 2.75 Å, 9 Ta (3 at 2.75 to 2.77 and 6 at 3.18 to 3.22 Å) and 4 Ru (3 at 2.78 and 1 at 2.86 Å)", "Ta6": "5 Ru at 2.73 to 2.80 Å, 8 Ta (2 at 2.77 and 6 at 3.19 to 3.22 Å) and 1 W at 2.77 Å", "W": "10 Ta (8 at 2.75 to 2.78 and 2 at 3.21 Å), 2 W at 3.20 Å and 2 Ru at 3.21 and 3.23 Å", "Ru1": "8 Ta at 2.73 to 2.79 Å, 5 Ru (1 at 3.12, 2 at 3.16 and 2 at 3.18 Å) and 1 W at 3.23 Å", "Ru2": "11 Ta (8 at 2.69 to 2.86 and 3 at 3.21 to 3.25 Å) and 3 Ru (1 at 3.12 and 2 at 3.16 Å)", "Ru3": "9 Ta (8 at 2.75 to 2.79 and 1 at 3.20 Å), 4 Ru (2 at 3.18 and 2 at 3.20 Å) and 1 W at 3.21 Å"}, "lowest_mixture_of_other_formulas": [{"formula": "Ta3WRu", "space_group": "Cmcm", "share_of_atoms": 0.5, "formation_energy_eV_per_atom": -0.305, "structure_is_from": "Alexandria"}, {"formula": "TaRu", "space_group": "P2/m", "share_of_atoms": 0.3, "formation_energy_eV_per_atom": -0.429, "structure_is_from": "our own calculations"}, {"formula": "Ta3Ru", "space_group": "P4/mmm", "share_of_atoms": 0.2, "formation_energy_eV_per_atom": -0.313, "structure_is_from": "Alexandria"}], "energy_above_that_mixture_meV_per_atom": 10}, "structure": {"cell": {"a": 7.837, "b": 4.505, "c": 9.594, "beta": 105.67}, "sites": [["Ta", "2e", 0.0486, 0.25, 0.3999], ["Ta", "2e", 0.2515, 0.25, 1.0002], ["Ta", "2e", 0.3478, 0.25, 0.3028], ["Ta", "2e", 0.4478, 0.25, 0.6008], ["Ta", "2e", 0.6502, 0.25, 0.1993], ["Ta", "2e", 0.8511, 0.25, 0.8007], ["W", "2e", 0.5493, 0.25, 0.8986], ["Ru", "2e", 0.1447, 0.25, 0.6987], ["Ru", "2e", 0.7581, 0.25, 0.4974], ["Ru", "2e", 0.9494, 0.25, 0.1008]], "relaxed_in": "r²SCAN", "before_relaxation": {"source": "a calculated one from the Alexandria database", "space_group": "P2_1/m", "cell": {"a": 7.872, "b": 4.538, "c": 9.639, "beta": 105.63}, "sites": [["Ta", "2e", 0.0484, 0.25, 0.3997], ["Ta", "2e", 0.2516, 0.25, 0.9999], ["Ta", "2e", 0.3478, 0.25, 0.3026], ["Ta", "2e", 0.4483, 0.25, 0.601], ["Ta", "2e", 0.6496, 0.25, 0.1994], ["Ta", "2e", 0.8514, 0.25, 0.8008], ["W", "2e", 0.5495, 0.25, 0.8987], ["Ru", "2e", 0.145, 0.25, 0.6985], ["Ru", "2e", 0.7574, 0.25, 0.4979], ["Ru", "2e", 0.9492, 0.25, 0.101]]}}, "notes_on_the_results": {"notes": ["The relaxed crystal is itself among the listed phases, one from Alexandria.", "No lower state came from starting with parallel spins."]}, "run_times": {"relaxation_and_ground_state": ["The learned potential PET-MAD, first guess at the structure, which DFT may not use (20 atoms): 18 s on 4 vCPUs (AMD EPYC).", "r²SCAN single point (20 atoms, 32 k-points, spin-polarised): 65 s on 4 vCPUs (Intel Xeon).", "r²SCAN single point, 4 runs (20 atoms): from 11 s (100 k-points, light settings) to 23 s (280 k-points) on 16 vCPUs, summing to 71 s.", "r²SCAN relaxation, 2 runs (20 atoms): 24 s (120 k-points, 6 steps) and 58 s (280 k-points, 5 steps) on 16 vCPUs.", "r²SCAN single point with band energies (20 atoms, 140 k-points, bands at 213 k-points): 36 s on 16 vCPUs (Intel Xeon).", "r²SCAN single point with density of states (20 atoms, 72 k-points, 576-point k-mesh for the density of states): 30 s on 16 vCPUs (AMD EPYC).", "r²SCAN+SOC single point with density of states (20 atoms, 72 k-points, 576-point k-mesh for the density of states): 70 s on 16 vCPUs (AMD EPYC).", "Together these used 83 vCPU-minutes."]}}